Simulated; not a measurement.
{"formula": "AgCu2TaS4", "space_group": "P-42m", "property": "surface energy and band edges", "of": {"face": "(1 0 0)", "termination": "half a plane of Cu, with 2 S at 1.40 Å beneath it as cut"}, "method": {"name": "r²SCAN on a slab, with HSE06 for the band edges that are marked so", "program": "dft", "known_error": "In our tests on ten faces, ionisation energies were on average 0.4 eV off in HSE06 and 0.8 in r²SCAN, and up to 1.1 and 1.7 too low (MgO), and seven faces' affinities 0.3 and 0.4 eV off on average, and up to 0.9 and 1.2; the surface energy is untested."}, "notes": ["The band edges are the crystal's own, and leave out the face's states in the gap.", "The cut leaves half of one plane on each side, and a face that ends in a whole plane can have very different values.", "The cut breaks 6.0 Cu–S (2.34 Å) bonds per nm², besides 3.0 Cu–Ta (2.77 Å) contacts, for the two new faces together.", "The slab is bare and stoichiometric. A learned potential (PET-OMat) chose its cut and starting positions, from which r²SCAN relaxed it, with its middle held. A reconstruction may have been missed.", "The values leave out spin–orbit coupling.", "The remaining notes are on the crystal's structure and ground state.", "r²SCAN puts Cu's and Ag's filled d levels too high, so such a compound's gap is typically 0.6 to 1.1 eV too narrow, and can close."], "values": {"surface_energy_J_per_m2": 0.46, "ionisation_energy_eV": 4.79, "electron_affinity_eV": 2.78, "ionisation_energy_hse06_eV": 5.27, "electron_affinity_hse06_eV": 2.49, "gap_at_face_eV": 1.64, "empty_surface_states_below_conduction_bottom_eV": 0.36, "tensile_surface_stress_averaged_over_directions_N_per_m": 0.0, "outer_atoms_move_out_from_slab_middle_A": {"Cu": -0.28}}, "structure": {"cell": {"a": 5.536, "c": 5.982}, "sites": [["Ag", "1a", 0, 0, 0], ["Cu", "2f", 0.5, 0, 0.5], ["Ta", "1c", 0, 0, 0.5], ["S", "4n", 0.2467, 0.2467, 0.287]], "relaxed_in": "r²SCAN", "starting_structure": "a calculated one, made by putting other elements into a structure from the Materials Project or the Crystallography Open Database and relaxing it with the learned potential PET-OMat", "slab": {"atoms": 64, "thickness_A": 22.1, "surface_cell": {"a": 8.15, "b": 8.15, "gamma": 85.6}}}, "ground_state": {"method": "r²SCAN", "program": "dft", "energy_above_hull_meV_per_atom": 0, "magnetic_order": "none"}, "run_times": {"this_property": ["The learned potential PET-OMat, first guess at the structure, which DFT may not use (8 atoms): 10 s on 4 vCPUs (AMD EPYC).", "The learned potential PET-OMat, screening and relaxations of candidate slabs, 3 runs (at most 128 atoms): from 1.7 min (1 face) to 7.0 min (12 faces) on 16 vCPUs (AMD EPYC), summing to 11 min.", "r²SCAN relaxation in a fixed cell, 6 runs (cell with vacuum): from 18 s (48 atoms, 4 k-points, 5 steps) to 95 s (80 atoms, 4 k-points, 6 steps) on 16 vCPUs (AMD EPYC), summing to 4.6 min.", "r²SCAN single point, 7 runs (cell with vacuum): from 16 s (48 atoms, 9 k-points) to 61 s (80 atoms, 6 k-points) on 16 vCPUs (AMD EPYC), summing to 3.3 min.", "r²SCAN single point, 5 runs: from 10 s (16 atoms, 45 k-points) to 33 s (48 atoms, 4 k-points, cell with vacuum) on 4 vCPUs (AMD EPYC), summing to 1.8 min.", "r²SCAN single point with band energies, 3 runs (cell with vacuum): from 40 s (64 atoms, 9 k-points, bands at 10 k-points) to 2.4 min (80 atoms, 6 k-points, bands at 14 k-points) on 16 vCPUs (AMD EPYC), summing to 3.9 min.", "r²SCAN single point with band energies (8 atoms, 54 k-points, bands at 1 k-point): 7 s on 4 vCPUs (AMD EPYC).", "HSE06 single point with band energies (8 atoms, 54 k-points, bands at 5 k-points): 16 s on 16 vCPUs (AMD EPYC).", "HSE06 single point, 3 runs (48 atoms, 4 k-points, cell with vacuum): 82 s to 2.3 min each on 16 vCPUs (AMD EPYC), summing to 5.1 min.", "Together these used 7.6 vCPU-hours.", "These runs were for 3 cuts of its faces together."]}}